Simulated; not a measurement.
{"material": "amorphous Ta₀.₆Mg₀.₄O₁.₉ on Si", "family": "amorphous insulators on silicon, germanium and other cubic channels", "design": {"channel": "Si", "host": "Ta", "guest": "Mg", "share": 0.4, "nitrogen": 0}, "what": "one periodic stack of amorphous Ta₀.₆Mg₀.₄O₁.₉ and Si(001), with two interfaces", "formula": "Mg16Ta24O92Si88", "method": "A stack is periodic, with two abrupt interfaces on Si(001), and has no native oxide, interlayer, hydrogen or fixed charge. The insulator has just enough extra anions to take the electrons of the faces' cut bonds. The insulator was melted and quenched between the faces by the learned potential PET-MAD, with every mass set to 25 u, under restraints that keep the channel whole, its back bonds free of anions, the anions apart and the film unpolarised. Then r²SCAN relaxed it for up to about eight steps at one k-point, with the channel's inner planes held, and lined up the two sides by the potentials at their atoms. The insulator's edges are medians over 6 cells of the glass alone, which PET-MAD quenched and r²SCAN relaxed. They are from PBE0 with 1/ε∞ of exact exchange, in one snapshot of PET-MAD's zero-point and 300 K vibrations. The channel's edges are HSE06's at r²SCAN's lattice, with the valence edge raised as spin–orbit coupling raises r²SCAN's. The code is our DFT code, but for the channel's lattice and spin–orbit shift and the glass's ε∞, which are VASP's.", "check_against_measurements": {"summary": "This method failed its check, against internal photoemission from one group on 12 channels and photoemission from seven groups on silicon. Between channels, a change in the insulator's conduction edge over the channel's valence edge was 0.68 eV off (root mean square), where 0.5 was allowed and predicting no change gives 0.70. A change of insulator was 0.69 eV off for electrons, against 0.64, and 0.87 for holes, against 0.92. Without silica, both were about twice as far off as predicting no change. Against internal photoemission, the conduction edges of insulators other than silica lay 0.5 eV too low on silicon, on average, and 0.5 eV too high on germanium. Barriers for holes were 0.7 eV too high on average, and Al₂O₃'s and HfO₂'s on silicon 0.9 to 2.3 eV too high. Nine of the alloy channels weren't compared, SiGe among them. The channel's gap, which the barrier for electrons subtracts, is unchecked, as are the density, the permittivity and the bonds.", "properties": {}}, "caveats": ["The potential feels no long-range field, and it sets where the ions near the interface end up, and so the interface's dipole. Melting eight pairs again in r²SCAN moved their mean barriers by up to 0.7 eV, and the standard errors leave that out.", "A stack has a gap if r²SCAN gives it over 0.3 eV at its one k-point. The others are averaged in, and the mean is unsound if they are the majority.", "By our own rule, a cell is partly crystallised if its cations' strongest Bragg peak is over half a perfect crystal's. Glassy ones have 0.15 to 0.4 of it, and some lie between.", "The hybrid's gaps of these glasses can miss those of real films by about 2 eV either way. Silica's is 9.9 eV against a measured 8.9 (Afanas'ev and Stesmans, 2000)."], "against_photoemission": "This very pair wasn't compared. In the check's Ta₂O₅ on Si, the barrier for holes is 0.53 eV above one group's measured value. This design may miss by another amount.", "this_stack": {"electron_barrier_ev": 0.613, "hole_barrier_ev": 4.545, "r2scan_gap_at_one_k_point_ev": 0.739}, "mean_of_all_stacks": {"electron_barrier_ev": 1.12, "hole_barrier_ev": 4.038, "percent_with_a_gap": 90.0}, "partly_crystallised": false, "strongest_bragg_peak_of_the_cations": 0.245, "mean_atom_of_the_channel_faces": {"bonds_to_insulator_anions": 2.062, "bonds_to_insulator_cations": 0.0, "bonds_along_the_face": 0.0, "share_with_under_four_bonds": 0.0}, "largest_force_left_ev_angstrom": 0.145, "quench_ps": 14.1, "structure_from_learned_potential": {"lattice_angstrom": [[10.88, 0.0, 0.0], [0.0, 10.88, 0.0], [0.0, 0.0, 31.398]], "sites_fractional": [["Si", 0.0224, 0.0188, 0.4342], ["Si", 0.2286, 0.2308, 0.4378], ["Si", 0.9776, 0.4819, 0.4323], ["Si", 0.277, 0.7757, 0.4282], ["Si", 0.4885, 0.9754, 0.4321], ["Si", 0.7762, 0.2693, 0.431], ["Si", 0.5285, 0.5118, 0.4327], ["Si", 0.7346, 0.7261, 0.4325], ["Si", 0.1261, 0.373, 0.3922], ["Si", 0.3775, 0.1276, 0.3937], ["Si", 0.131, 0.8836, 0.3884], ["Si", 0.3817, 0.6215, 0.3905], ["Si", 0.6315, 0.3734, 0.388], ["Si", 0.8839, 0.1255, 0.3898], ["Si", 0.6313, 0.8731, 0.3898], ["Si", 0.8798, 0.6272, 0.3892], ["Si", 0.0033, 0.2521, 0.3462], ["Si", 0.2556, 0.0069, 0.3462], ["Si", 0.0046, 0.7541, 0.347], ["Si", 0.2502, 0.5001, 0.3482], ["Si", 0.5003, 0.2492, 0.3477], ["Si", 0.7533, 0.0028, 0.3474], ["Si", 0.5024, 0.7496, 0.3464], ["Si", 0.7528, 0.5027, 0.3456], ["Si", 0.125, 0.125, 0.3032], ["Si", 0.375, 0.375, 0.3032], ["Si", 0.125, 0.625, 0.3032], ["Si", 0.375, 0.875, 0.3032], ["Si", 0.625, 0.125, 0.3032], ["Si", 0.875, 0.375, 0.3032], ["Si", 0.625, 0.625, 0.3032], ["Si", 0.875, 0.875, 0.3032], ["Si", 0.0, 0.0, 0.2599], ["Si", 0.25, 0.25, 0.2599], ["Si", 0.0, 0.5, 0.2599], ["Si", 0.25, 0.75, 0.2599], ["Si", 0.5, 0.0, 0.2599], ["Si", 0.75, 0.25, 0.2599], ["Si", 0.5, 0.5, 0.2599], ["Si", 0.75, 0.75, 0.2599], ["Si", 0.125, 0.375, 0.2166], ["Si", 0.375, 0.125, 0.2166], ["Si", 0.125, 0.875, 0.2166], ["Si", 0.375, 0.625, 0.2166], ["Si", 0.625, 0.375, 0.2166], ["Si", 0.875, 0.125, 0.2166], ["Si", 0.625, 0.875, 0.2166], ["Si", 0.875, 0.625, 0.2166], ["Si", 0.0, 0.25, 0.1733], ["Si", 0.25, 0.0, 0.1733], ["Si", 0.0, 0.75, 0.1733], ["Si", 0.25, 0.5, 0.1733], ["Si", 0.5, 0.25, 0.1733], ["Si", 0.75, 0.0, 0.1733], ["Si", 0.5, 0.75, 0.1733], ["Si", 0.75, 0.5, 0.1733], ["Si", 0.125, 0.125, 0.1299], ["Si", 0.375, 0.375, 0.1299], ["Si", 0.125, 0.625, 0.1299], ["Si", 0.375, 0.875, 0.1299], ["Si", 0.625, 0.125, 0.1299], ["Si", 0.875, 0.375, 0.1299], ["Si", 0.625, 0.625, 0.1299], ["Si", 0.875, 0.875, 0.1299], ["Si", 0.9941, 0.0027, 0.0832], ["Si", 0.2447, 0.2542, 0.0861], ["Si", 0.0011, 0.5023, 0.0851], ["Si", 0.2466, 0.7515, 0.0864], ["Si", 0.504, 0.9948, 0.0899], ["Si", 0.7449, 0.2537, 0.0862], ["Si", 0.4961, 0.5046, 0.0852], ["Si", 0.7515, 0.7504, 0.083], ["Si", 0.1301, 0.3859, 0.04], ["Si", 0.3708, 0.1127, 0.0508], ["Si", 0.1221, 0.8726, 0.0402], ["Si", 0.3619, 0.6223, 0.0428], ["Si", 0.6182, 0.3758, 0.0413], ["Si", 0.8618, 0.1307, 0.0401], ["Si", 0.622, 0.8823, 0.0419], ["Si", 0.876, 0.6198, 0.0378], ["Si", 0.9789, 0.2749, 0.0003], ["Si", 0.2758, 0.9789, 0.0014], ["Si", 0.0312, 0.7197, 0.9956], ["Si", 0.2347, 0.5091, 0.9799], ["Si", 0.4903, 0.2282, 0.0062], ["Si", 0.7045, 0.0365, 0.9946], ["Si", 0.4724, 0.7717, 0.0033], ["Si", 0.7668, 0.4713, 0.995], ["O", 0.2035, 0.7241, 0.4688], ["O", 0.2326, 0.7349, 0.7992], ["O", 0.2294, 0.22, 0.7703], ["Ta", 0.5263, 0.3439, 0.5919], ["O", 0.5116, 0.5356, 0.6756], ["Ta", 0.529, 0.5543, 0.9332], ["O", 0.1161, 0.2392, 0.8825], ["O", 0.2318, 0.8387, 0.8824], ["O", 0.6696, 0.421, 0.6196], ["O", 0.0967, 0.6185, 0.8821], ["Ta", 0.0331, 0.286, 0.6753], ["O", 0.3066, 0.0328, 0.512], ["O", 0.3665, 0.5369, 0.9549], ["O", 0.1758, 0.0198, 0.8298], ["O", 0.6902, 0.1937, 0.704], ["O", 0.4976, 0.4544, 0.478], ["O", 0.9589, 0.9601, 0.4745], ["Ta", 0.2313, 0.2275, 0.9417], ["O", 0.9975, 0.9918, 0.5814], ["Ta", 0.7013, 0.711, 0.5366], ["Ta", 0.9344, 0.1615, 0.5772], ["O", 0.823, 0.5995, 0.6257], ["Ta", 0.4194, 0.9304, 0.7254], ["Ta", 0.1228, 0.078, 0.7635], ["O", 0.9794, 0.3959, 0.7151], ["O", 0.5299, 0.37, 0.9226], ["O", 0.4867, 0.229, 0.6346], ["O", 0.754, 0.5461, 0.5396], ["Mg", 0.3191, 0.1631, 0.6455], ["Mg", 0.0794, 0.6238, 0.8169], ["O", 0.7221, 0.2235, 0.4759], ["O", 0.6959, 0.6892, 0.8073], ["O", 0.3104, 0.9831, 0.7696], ["O", 0.8994, 0.8382, 0.6702], ["O", 0.9947, 0.4006, 0.6273], ["Ta", 0.8334, 0.7787, 0.8058], ["O", 0.2407, 0.0576, 0.9584], ["O", 0.7625, 0.9086, 0.8423], ["O", 0.9917, 0.1191, 0.8002], ["O", 0.5368, 0.7608, 0.5212], ["O", 0.6497, 0.354, 0.8489], ["Mg", 0.4139, 0.6622, 0.564], ["O", 0.125, 0.1245, 0.4469], ["O", 0.0033, 0.9703, 0.8948], ["O", 0.2705, 0.2811, 0.4849], ["O", 0.7575, 0.9834, 0.9518], ["O", 0.0583, 0.2109, 0.9624], ["Ta", 0.2476, 0.168, 0.5434], ["Ta", 0.6599, 0.2584, 0.7554], ["O", 0.5978, 0.6872, 0.5957], ["O", 0.9198, 0.4213, 0.8631], ["Ta", 0.8979, 0.4789, 0.5881], ["O", 0.8665, 0.3865, 0.4486], ["O", 0.4942, 0.3246, 0.7492], ["Ta", 0.0396, 0.1035, 0.8602], ["O", 0.5894, 0.9057, 0.733], ["O", 0.6878, 0.698, 0.6879], ["O", 0.3415, 0.2066, 0.8948], ["Mg", 0.173, 0.902, 0.5874], ["O", 0.1615, 0.4532, 0.8181], ["O", 0.6063, 0.2793, 0.5461], ["Ta", 0.4404, 0.921, 0.5279], ["Mg", 0.8421, 0.9286, 0.6139], ["O", 0.3548, 0.7886, 0.7078], ["Mg", 0.8083, 0.9919, 0.8965], ["O", 0.9837, 0.7884, 0.8428], ["O", 0.875, 0.3723, 0.9799], ["O", 0.034, 0.5466, 0.4745], ["O", 0.5378, 0.7109, 0.9615], ["O", 0.3186, 0.4773, 0.7436], ["O", 0.3581, 0.2883, 0.5622], ["Mg", 0.2791, 0.6575, 0.7418], ["O", 0.5799, 0.12, 0.8747], ["O", 0.9311, 0.1764, 0.6365], ["O", 0.7019, 0.9615, 0.6555], ["Mg", 0.365, 0.4197, 0.5158], ["Ta", 0.652, 0.5883, 0.6392], ["Mg", 0.0927, 0.4335, 0.8853], ["Ta", 0.2857, 0.3715, 0.7898], ["O", 0.1382, 0.626, 0.9761], ["O", 0.3383, 0.8285, 0.5649], ["O", 0.593, 0.1379, 0.9829], ["O", 0.0525, 0.1429, 0.7153], ["O", 0.7933, 0.0833, 0.5592], ["O", 0.462, 0.4948, 0.5767], ["O", 0.5153, 0.6052, 0.8787], ["Ta", 0.5161, 0.4971, 0.7338], ["O", 0.119, 0.6666, 0.7114], ["O", 0.0866, 0.7887, 0.5423], ["O", 0.698, 0.5235, 0.9525], ["O", 0.6322, 0.6192, 0.4407], ["O", 0.9255, 0.6308, 0.7844], ["O", 0.1539, 0.8556, 0.6467], ["Ta", 0.4987, 0.2681, 0.8773], ["O", 0.5459, 0.0082, 0.4791], ["O", 0.5353, 0.0121, 0.5616], ["O", 0.685, 0.4597, 0.7397], ["O", 0.7729, 0.7577, 0.4827], ["Mg", 0.8705, 0.4812, 0.7544], ["O", 0.367, 0.2703, 0.9772], ["Ta", 0.2884, 0.8755, 0.8263], ["O", 0.625, 0.124, 0.7874], ["Mg", 0.5899, 0.1062, 0.6626], ["O", 0.8196, 0.314, 0.7845], ["O", 0.9865, 0.7771, 0.9485], ["O", 0.248, 0.0798, 0.5944], ["Mg", 0.7318, 0.3736, 0.5129], ["O", 0.1859, 0.4093, 0.9405], ["O", 0.832, 0.8658, 0.7527], ["Mg", 0.6492, 0.114, 0.5209], ["Ta", 0.0687, 0.7813, 0.8957], ["O", 0.8615, 0.328, 0.5577], ["O", 0.4093, 0.3501, 0.8298], ["O", 0.017, 0.5553, 0.5578], ["Mg", 0.5299, 0.687, 0.8251], ["O", 0.373, 0.8738, 0.9849], ["O", 0.1975, 0.2803, 0.6645], ["O", 0.4604, 0.866, 0.8276], ["O", 0.4157, 0.0431, 0.6818], ["Mg", 0.9441, 0.8948, 0.5295], ["Ta", 0.1269, 0.6413, 0.5157], ["Ta", 0.8111, 0.3091, 0.8449], ["O", 0.2741, 0.5719, 0.5323], ["O", 0.4773, 0.6299, 0.7678], ["Mg", 0.6049, 0.9956, 0.8307], ["O", 0.0962, 0.9163, 0.7408], ["Ta", 0.0651, 0.8146, 0.6927], ["Ta", 0.7366, 0.8551, 0.7016], ["O", 0.0783, 0.2064, 0.5434], ["O", 0.3853, 0.8692, 0.4482], ["O", 0.8635, 0.1565, 0.8694], ["O", 0.8057, 0.8171, 0.5646]]}, "structure_after_r2scan": {"lattice_angstrom": [[10.88, 0.0, 0.0], [0.0, 10.88, 0.0], [0.0, 0.0, 31.398]], "sites_fractional": [["Si", 0.0148, 0.0227, 0.4342], ["Si", 0.2201, 0.2311, 0.434], ["Si", 0.9748, 0.4827, 0.4319], ["Si", 0.2708, 0.7807, 0.4298], ["Si", 0.4821, 0.9809, 0.4318], ["Si", 0.7716, 0.2736, 0.4333], ["Si", 0.5281, 0.5172, 0.4345], ["Si", 0.7307, 0.7298, 0.4329], ["Si", 0.1211, 0.376, 0.3906], ["Si", 0.3736, 0.1298, 0.3926], ["Si", 0.1255, 0.885, 0.3895], ["Si", 0.3775, 0.625, 0.3932], ["Si", 0.6286, 0.377, 0.3895], ["Si", 0.8757, 0.1283, 0.391], ["Si", 0.6258, 0.8749, 0.3905], ["Si", 0.8763, 0.6295, 0.3899], ["Si", 0.9993, 0.2501, 0.3461], ["Si", 0.2529, 0.0049, 0.3461], ["Si", 0.0033, 0.7534, 0.347], ["Si", 0.2507, 0.5014, 0.3482], ["Si", 0.5002, 0.251, 0.3475], ["Si", 0.7509, 0.002, 0.3474], ["Si", 0.5004, 0.7483, 0.3469], ["Si", 0.7515, 0.5029, 0.3459], ["Si", 0.125, 0.125, 0.3032], ["Si", 0.375, 0.375, 0.3032], ["Si", 0.125, 0.625, 0.3032], ["Si", 0.375, 0.875, 0.3032], ["Si", 0.625, 0.125, 0.3032], ["Si", 0.875, 0.375, 0.3032], ["Si", 0.625, 0.625, 0.3032], ["Si", 0.875, 0.875, 0.3032], ["Si", 0.0, 0.0, 0.2599], ["Si", 0.25, 0.25, 0.2599], ["Si", 0.0, 0.5, 0.2599], ["Si", 0.25, 0.75, 0.2599], ["Si", 0.5, 0.0, 0.2599], ["Si", 0.75, 0.25, 0.2599], ["Si", 0.5, 0.5, 0.2599], ["Si", 0.75, 0.75, 0.2599], ["Si", 0.125, 0.375, 0.2166], ["Si", 0.375, 0.125, 0.2166], ["Si", 0.125, 0.875, 0.2166], ["Si", 0.375, 0.625, 0.2166], ["Si", 0.625, 0.375, 0.2166], ["Si", 0.875, 0.125, 0.2166], ["Si", 0.625, 0.875, 0.2166], ["Si", 0.875, 0.625, 0.2166], ["Si", 0.0, 0.25, 0.1733], ["Si", 0.25, 0.0, 0.1733], ["Si", 0.0, 0.75, 0.1733], ["Si", 0.25, 0.5, 0.1733], ["Si", 0.5, 0.25, 0.1733], ["Si", 0.75, 0.0, 0.1733], ["Si", 0.5, 0.75, 0.1733], ["Si", 0.75, 0.5, 0.1733], ["Si", 0.125, 0.125, 0.1299], ["Si", 0.375, 0.375, 0.1299], ["Si", 0.125, 0.625, 0.1299], ["Si", 0.375, 0.875, 0.1299], ["Si", 0.625, 0.125, 0.1299], ["Si", 0.875, 0.375, 0.1299], ["Si", 0.625, 0.625, 0.1299], ["Si", 0.875, 0.875, 0.1299], ["Si", 0.996, 0.9993, 0.0835], ["Si", 0.2474, 0.2507, 0.0871], ["Si", 0.0044, 0.4983, 0.0857], ["Si", 0.2493, 0.7485, 0.0868], ["Si", 0.5089, 0.99, 0.0902], ["Si", 0.7484, 0.2487, 0.0861], ["Si", 0.4987, 0.5018, 0.0857], ["Si", 0.7544, 0.7477, 0.0838], ["Si", 0.1315, 0.3779, 0.0408], ["Si", 0.3739, 0.109, 0.0527], ["Si", 0.1233, 0.8682, 0.0406], ["Si", 0.3631, 0.616, 0.043], ["Si", 0.62, 0.3712, 0.0422], ["Si", 0.8643, 0.1232, 0.0396], ["Si", 0.6265, 0.8759, 0.0417], ["Si", 0.8772, 0.6142, 0.0391], ["Si", 0.9824, 0.2683, 0.0022], ["Si", 0.2812, 0.9732, 0.0043], ["Si", 0.0349, 0.7087, 0.9981], ["Si", 0.2413, 0.5007, 0.986], ["Si", 0.4954, 0.2213, 0.008], ["Si", 0.709, 0.0282, 0.9948], ["Si", 0.4756, 0.7643, 0.0055], ["Si", 0.7701, 0.4642, 0.9969], ["O", 0.2009, 0.7328, 0.4723], ["O", 0.2007, 0.7207, 0.7926], ["O", 0.2261, 0.215, 0.7714], ["Ta", 0.4884, 0.3438, 0.5926], ["O", 0.4779, 0.5479, 0.6755], ["Ta", 0.5304, 0.5457, 0.9349], ["O", 0.122, 0.2223, 0.8856], ["O", 0.2159, 0.8098, 0.8753], ["O", 0.6326, 0.4052, 0.6229], ["O", 0.0748, 0.6033, 0.8806], ["Ta", 0.0173, 0.3018, 0.674], ["O", 0.2835, 0.0443, 0.5112], ["O", 0.3749, 0.5178, 0.9589], ["O", 0.1474, 0.0017, 0.826], ["O", 0.6493, 0.1952, 0.699], ["O", 0.5021, 0.4579, 0.4819], ["O", 0.9523, 0.972, 0.4762], ["Ta", 0.2379, 0.2225, 0.9434], ["O", 0.9704, 0.9978, 0.5774], ["Ta", 0.6786, 0.7189, 0.533], ["Ta", 0.9117, 0.1666, 0.5764], ["O", 0.7799, 0.5894, 0.6217], ["Ta", 0.389, 0.9186, 0.7202], ["Ta", 0.1, 0.0893, 0.7647], ["O", 0.9702, 0.4104, 0.7151], ["O", 0.5396, 0.3583, 0.9193], ["O", 0.449, 0.2243, 0.6322], ["O", 0.7277, 0.5521, 0.538], ["Mg", 0.2847, 0.1581, 0.6442], ["Mg", 0.0706, 0.5942, 0.8171], ["O", 0.7098, 0.2345, 0.4784], ["O", 0.6922, 0.6617, 0.8176], ["O", 0.2834, 0.9727, 0.7646], ["O", 0.8662, 0.8552, 0.6658], ["O", 0.9724, 0.4156, 0.6274], ["Ta", 0.8132, 0.7661, 0.8068], ["O", 0.2501, 0.0555, 0.9619], ["O", 0.7285, 0.9052, 0.8354], ["O", 0.9817, 0.144, 0.8054], ["O", 0.5155, 0.7699, 0.5169], ["O", 0.6729, 0.3141, 0.8479], ["Mg", 0.3994, 0.6745, 0.5635], ["O", 0.1175, 0.1286, 0.4473], ["O", 0.0431, 0.9589, 0.9032], ["O", 0.2595, 0.2866, 0.4815], ["O", 0.7555, 0.9775, 0.9501], ["O", 0.0641, 0.2044, 0.9646], ["Ta", 0.221, 0.1845, 0.539], ["Ta", 0.6348, 0.2623, 0.7507], ["O", 0.578, 0.7056, 0.5904], ["O", 0.9335, 0.3879, 0.8527], ["Ta", 0.8749, 0.4846, 0.5854], ["O", 0.8671, 0.3869, 0.4492], ["O", 0.4681, 0.3366, 0.7495], ["Ta", 0.0352, 0.0882, 0.8673], ["O", 0.5587, 0.9021, 0.731], ["O", 0.6525, 0.6962, 0.6799], ["O", 0.3516, 0.1986, 0.8961], ["Mg", 0.15, 0.9158, 0.5851], ["O", 0.1738, 0.4395, 0.8205], ["O", 0.5723, 0.2857, 0.5466], ["Ta", 0.4174, 0.9303, 0.5246], ["Mg", 0.7981, 0.942, 0.6087], ["O", 0.3277, 0.7735, 0.7037], ["Mg", 0.729, 0.0075, 0.8923], ["O", 0.9432, 0.7912, 0.8509], ["O", 0.8795, 0.367, 0.9819], ["O", 0.0367, 0.5474, 0.4739], ["O", 0.5385, 0.7013, 0.9634], ["O", 0.3038, 0.4911, 0.7458], ["O", 0.3247, 0.3151, 0.5603], ["Mg", 0.2253, 0.6514, 0.7323], ["O", 0.5772, 0.0943, 0.8733], ["O", 0.9246, 0.1842, 0.6355], ["O", 0.6627, 0.9592, 0.6528], ["Mg", 0.344, 0.4262, 0.5078], ["Ta", 0.6036, 0.5797, 0.6309], ["Mg", 0.093, 0.4191, 0.8873], ["Ta", 0.2949, 0.3645, 0.7888], ["O", 0.142, 0.6165, 0.9786], ["O", 0.3183, 0.8384, 0.5633], ["O", 0.5964, 0.1303, 0.9846], ["O", 0.0319, 0.1617, 0.7177], ["O", 0.7593, 0.0932, 0.5671], ["O", 0.4528, 0.5174, 0.592], ["O", 0.506, 0.5994, 0.881], ["Ta", 0.4957, 0.5119, 0.7332], ["O", 0.0729, 0.6856, 0.7024], ["O", 0.0697, 0.7901, 0.5432], ["O", 0.6997, 0.5144, 0.9544], ["O", 0.6321, 0.622, 0.4473], ["O", 0.9178, 0.6244, 0.7864], ["O", 0.1276, 0.8952, 0.6479], ["Ta", 0.5062, 0.2544, 0.8758], ["O", 0.5338, 0.0194, 0.4792], ["O", 0.5097, 0.0192, 0.5602], ["O", 0.663, 0.4595, 0.738], ["O", 0.7707, 0.772, 0.4823], ["Mg", 0.8477, 0.4835, 0.7526], ["O", 0.3751, 0.266, 0.9782], ["Ta", 0.2612, 0.8589, 0.8206], ["O", 0.5927, 0.1309, 0.7836], ["Mg", 0.554, 0.0999, 0.6578], ["O", 0.8023, 0.3002, 0.7737], ["O", 0.9819, 0.7585, 0.9509], ["O", 0.2206, 0.0966, 0.5904], ["Mg", 0.6784, 0.3907, 0.5102], ["O", 0.191, 0.4018, 0.9427], ["O", 0.7959, 0.8316, 0.7491], ["Mg", 0.6299, 0.1235, 0.5217], ["Ta", 0.0506, 0.7677, 0.8966], ["O", 0.8343, 0.3323, 0.559], ["O", 0.4166, 0.3407, 0.8301], ["O", 0.9974, 0.5622, 0.5563], ["Mg", 0.521, 0.6859, 0.8288], ["O", 0.3773, 0.868, 0.9876], ["O", 0.1815, 0.2907, 0.6651], ["O", 0.4339, 0.8571, 0.8233], ["O", 0.3825, 0.0333, 0.6773], ["Mg", 0.9237, 0.8865, 0.5263], ["Ta", 0.1181, 0.645, 0.5163], ["Ta", 0.8301, 0.2721, 0.8338], ["O", 0.2658, 0.5734, 0.5342], ["O", 0.4828, 0.6389, 0.7699], ["Mg", 0.5733, 0.9886, 0.8207], ["O", 0.0543, 0.9304, 0.7415], ["Ta", 0.0284, 0.841, 0.6898], ["Ta", 0.7026, 0.847, 0.6971], ["O", 0.0516, 0.2158, 0.5401], ["O", 0.3757, 0.8792, 0.4506], ["O", 0.8609, 0.1315, 0.8725], ["O", 0.7823, 0.8223, 0.5624]]}, "definitions": "The barrier for holes is the channel's valence edge less the insulator's, and that for electrons is the insulator's conduction edge less the channel's. By our own rule, the glass's valence edge passes over one filled level for every 20 anions, which in oxides usually puts it 0.2 to 0.7 eV under the highest, and with nitrogen can put it further. Its conduction edge passes over up to as many empty levels that are spread over fewer than ten atoms.", "run_times": ["r²SCAN and HSE06 on the channel's crystal in our DFT code (8 atoms): 26 s on 16 vCPUs (Intel Xeon).", "melt, quench and vibrations of the glass with PET-MAD, 6 runs (107 atoms): 2,184 to 2,443 s each on 4 vCPUs (AMD EPYC).", "r²SCAN relaxation of the glass in our DFT code, 6 runs (107 atoms): 145 to 549 s each on 16 vCPUs (AMD EPYC, Intel Xeon).", "levels of the glass in our DFT code, once with HSE06 and twice with dielectric-dependent PBE0, 6 runs (107 atoms): 219 to 254 s each on 16 vCPUs (AMD EPYC).", "melt and quench of the insulator on the channel with PET-MAD, 10 runs (220 atoms): 977 to 1,294 s each on 16 vCPUs (AMD EPYC).", "r²SCAN relaxation of the stack in our DFT code, 10 runs (220 atoms): 113 to 414 s each on 16 vCPUs (AMD EPYC, Intel Xeon)."]}